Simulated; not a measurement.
{"formula": "Sr3Ga2Ge4", "space_group": "C2/m", "property": "electric field gradients and quadrupole couplings", "method": {"name": "r²SCAN", "program": "dft", "known_error": "In our tests on 74 crystals, 83 quadrupole couplings of various elements lay typically 10% from the measured ones, and within 25% four times in five, though small ones can be far off."}, "notes": ["The gradients are for atoms at rest. Vzz is the tensor's principal value of largest size. A coupling is the size of eQVzz/h, for the isotope's tabulated quadrupole moment Q (Stone, IAEA, INDC(NDS)-0833, 2021). A site's number counts its element's sites in the structure's order."], "caution": "Some of these results are doubtful; see the notes after them.", "structure": {"cell": {"a": 12.544, "b": 4.179, "c": 8.965, "beta": 109.71}, "sites": [["Sr", "2a", 0, 0, 0], ["Sr", "4i", 0.39, 0, 0.3161], ["Ga", "4i", 0.2971, 0, 0.6595], ["Ge", "4i", 0.1075, 0, 0.3908], ["Ge", "4i", 0.2911, 0, 0.9503]], "relaxed_in": "r²SCAN", "starting_structure": "a guess, made by putting other elements into another crystal's structure, and relaxing or resizing it with learned potentials"}, "values": {"sites": {"Sr1": {"Vzz_1e21_V_per_m2": -1.76, "asymmetry": 0.81, "isotope": "87Sr", "quadrupole_coupling_size_MHz": 12.9, "highest_NQR_line_MHz": 2.04}, "Sr2": {"Vzz_1e21_V_per_m2": -2.58, "asymmetry": 0.8, "isotope": "87Sr", "quadrupole_coupling_size_MHz": 19.0, "highest_NQR_line_MHz": 2.99}, "Ga": {"Vzz_1e21_V_per_m2": 5.73, "asymmetry": 0.89, "Vzz_axis": "at 87° to its shortest bond (to Ge)", "isotope": "69Ga", "quadrupole_coupling_size_MHz": 23.7, "highest_NQR_line_MHz": 13.3}, "Ge1": {"Vzz_1e21_V_per_m2": -2.93, "asymmetry": 0.9, "isotope": "73Ge", "quadrupole_coupling_size_MHz": 13.9, "highest_NQR_line_MHz": 2.15}, "Ge2": {"Vzz_1e21_V_per_m2": -11.2, "asymmetry": 0.35, "isotope": "73Ge", "quadrupole_coupling_size_MHz": 53.2, "highest_NQR_line_MHz": 8.78}}}, "ground_state": {"method": "r²SCAN", "program": "dft", "energy_above_hull_meV_per_atom": 37, "magnetic_order": "none"}, "notes_on_the_results": {"notes": ["By Löwdin's projections, Ga's p orbital along the axis of Vzz holds 0.59 electrons, and the two across it 0.71 each on average. These counts move charge from anions to cations, so they compare only between sites with like neighbours, and to about 0.03 electron. In our tests an imbalance of under 0.2 electron followed the gradient poorly.", "At Sr1, Sr2, Ge1 and Ge2, a coarser mesh of k-points may change the gradient by up to a quarter, or by 0.04 × 10²¹ V/m² where it is small.", "Where the asymmetry is near 1, Vzz's sign and axis say little."]}, "run_times": {"this_property": ["r²SCAN single point with electric field gradients, 2 runs (9 atoms): 17 s (945 k-points) and 30 s (1,920 k-points) on 16 vCPUs (AMD EPYC).", "r²SCAN single point (9 atoms, 480 k-points): 16 s on 16 vCPUs (AMD EPYC).", "Together these used 17 vCPU-minutes."]}}